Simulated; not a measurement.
{"formula": "ZrTa2Mo", "space_group": "Immm", "property": "Bader charges", "method": {"name": "r²SCAN, with Bader's analysis of the density", "program": "our DFT code", "known_error": "In our tests on over 100 crystals, our DFT code's and VASP's mean charges of an element differed by 0.01 e in the median, and by about 0.3 e at most, in perchlorates, where our DFT code's match a calculation with all the electrons."}, "notes": ["A Bader charge is not an oxidation state: in a salt it's usually smaller, and in an alloy it also counts how the atoms share the space.", "Our own script averages the atoms' charges, and gives any maximum of the density on a bond between two like atoms of a non-metal or metalloid to those atoms.", "Electrons between the atoms, as in an electride, count as an atom's unless the density has a maximum there.", "The values leave out spin–orbit coupling."], "values": {"mean_charges_e": {"Zr": 1.13, "Ta": -0.1, "Mo": -0.94}, "mean_basin_volumes_Å3": {"Zr": 14.8, "Ta": 19.4, "Mo": 20.3}}, "structure": {"cell": {"a": 3.278, "b": 4.763, "c": 9.463}, "sites": [["Zr", "2a", 0, 0, 0], ["Ta", "4j", 0.5, 0, 0.2692], ["Mo", "2c", 0.5, 0.5, 0]], "relaxed_in": "r²SCAN", "starting_structure": "a calculated one from the Alexandria database"}, "ground_state": {"method": "r²SCAN", "program": "our DFT code", "energy_above_hull_meV_per_atom": 101, "magnetic_order": "none"}, "run_times": {"this_property": ["Our DFT code, r²SCAN single point with Bader charges (4 atoms, 2,880 k-points): 35 s on 4 vCPUs (AMD EPYC)."]}}